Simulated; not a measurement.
{"formula": "Ni6Rh2Pt", "space_group": "C2/m", "property": "magnetocrystalline anisotropy and orbital moments", "method": {"name": "r²SCAN with spin–orbit coupling, in the projected form, by second variation, summed by tetrahedra, without the spins' canting", "program": "dft", "known_error": "On 20 ferromagnetic metals in our tests, given their measured structures and orders, it had the measured easy direction for 16 and the anisotropy constant within a factor of two for 10, but another order can reverse its sign. r²SCAN has no unique form for spins that can tilt. On 60 random magnets with small cells, in the DFT code but with smearing, older PAW data and coarser k-meshes, the spin–orbit part in its multicollinear form, which we trust less, differed from the projected form's by a median of 21%, and had the other sign for 6."}, "notes": ["The anisotropy field is 2K/M, the magnetic hardness is √(K/μ₀M²), and the bound on the energy product is for a coercivity as large as that field.", "With so heavy an element, second variation can be a third off a self-consistent result.", "The anisotropy is for 0 K, and includes the dipolar energy. We haven't tested the orbital moments against measurements.", "An element's sites are numbered as they come in the structure.", "The remaining notes are on the crystal's structure and ground state.", "The magnetic orders were compared without spin–orbit coupling, which is strong on Rh, and can change which is lowest.", "r²SCAN can give a metal moments that are too large, or that the real one lacks, and can choose the wrong order."], "values": {"anisotropy_constant_MJ_per_m3": 0.85, "anisotropy_energy_meV_per_magnetic_atom": 0.072, "easy_axis": "[0.72 0 1]", "hard_axis": "[1 0 −0.61]", "direction_is_clear_of_the_k_point_error": true, "anisotropy_field_T": 2.7, "magnetic_hardness_parameter": 1.31, "bound_on_the_energy_product_kJ_per_m3": 125, "spin_magnetisation_T": 0.79, "orbital_moments_μB": {"spins along [0.72 0 1]": {"Ni1": 0.055, "Ni2": 0.036, "Ni3": 0.064, "Rh": 0.061, "Pt": 0.12}, "spins along b": {"Ni1": 0.049, "Ni2": 0.04, "Ni3": 0.061, "Rh": 0.064, "Pt": 0.123}}}, "structure": {"cell": {"a": 8.052, "b": 3.66, "c": 7.684, "beta": 107.53}, "sites": [["Ni", "4i", 0.0038, 0, 0.3416], ["Ni", "4i", 0.3361, 0, 0.1177], ["Ni", "4i", 0.3384, 0, 0.4482], ["Rh", "4i", 0.3234, 0, 0.7647], ["Pt", "2a", 0, 0, 0]], "relaxed_in": "r²SCAN", "starting_structure": "a calculated one from the Alexandria database"}, "ground_state": {"method": "r²SCAN", "program": "dft", "energy_above_hull_meV_per_atom": 20, "magnetic_order": "ferromagnetic"}, "notes_on_the_results": {"notes": ["Spin–orbit coupling is added to the collinear state by second variation. In r²SCAN the spin moments within atomic spheres are Ni1 0.94, Ni2 0.96, Ni3 0.95, Rh 0.87, Pt 0.39 μB. The magnetic atoms are taken to be those of Ni1, Ni2, Ni3 and Rh.", "The easiest direction is [0.72 0 1]. Spins along b cost 0.072 meV per magnetic atom more, and along [1 0 −0.61], the hardest, 0.109. The barrier between the first two is K = 0.85 MJ/m³, to within about 0.17 from the k-points and how they are summed.", "In meV per magnetic atom, the energy along b less that along [0.72 0 1] is made of +0.044 from spin–orbit coupling in second variation with smearing, +0.028 from removing the smearing and +0.000 from the dipolar fields between the atoms (without a sample's shape). Half the change in each element's spin–orbit energy is Ni +0.010, Rh −0.074, Pt +0.112. That splits what two elements cause together equally between them, and would add up to the first part if second order were exact. The shares leave out what removing the smearing adds, so they are at best a rough guide to which element causes the anisotropy.", "Orbital moments are means over a site's atoms, projected on orthogonalised (Löwdin) atomic orbitals, in second variation, and positive where parallel to the atom's spin.", "The dipolar part is summed over the spin density of the run without spin–orbit coupling. It leaves out each atom's field on itself, taking an atom to be all the points that lie nearest to it.", "In its projected form, r²SCAN sees the spin density only along the direction that is being tested, so a tilt of the spins away from that direction has no exchange field. Symmetry lets the spins cant when they lie along some of these directions. The projected form leaves out the energy of that canting, which can exceed the whole anisotropy, and reverse its sign.", "By the DFT code's own check, second variation's spin–orbit part may be off even in sign, through terms of higher order in the coupling or too coarse a k-mesh.", "The finest k-mesh has 10,800 points. The directions' energies are summed on it by tetrahedra, which have no smearing but converge more slowly with the k-mesh. The density, the spin and orbital moments and the elements' shares have a Gaussian smearing of 0.1 eV. The PAW data and the cutoff, of 627 eV, are the defaults of the DFT code."]}, "run_times": {"this_property": ["r²SCAN single point (9 atoms, 400 k-points, spin-polarised): 77 s on 8 vCPUs (Intel Xeon).", "NumPy and SciPy, dipolar sum over the spin density: 10 s on 8 vCPUs (Intel Xeon).", "r²SCAN single point with force-theorem magnetic anisotropy, continued from the converged state, 2 runs (9 atoms, 400 k-points, spin-polarised): 10 min (3,200-point k-mesh for the non-self-consistent bands) and 46 min (10,800-point k-mesh for the non-self-consistent bands) on 8 vCPUs (Intel Xeon).", "Together these used 7.6 vCPU-hours."]}}